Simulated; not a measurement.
{"formula": "Sr2MgSbO6", "space_group": "Fm-3m", "property": "magnetic ground state among collinear orders", "method": {"name": "r²SCAN", "program": "dft", "known_error": "On oxides and halides that come out as metals without a U in our tests, it told rightly whether a magnet has a net moment or is an antiferromagnet in 25 of 44, and gave moments to 32 of 38 that have no magnetic order. Its competing phases and elements may have used any of our builds. Put on one zero, their energies agreed within 0.13 meV per atom in nine of ten, but about one magnetic run in fifty ended in another state."}, "notes": ["The moments are spins alone, and a site's is that within a sphere whose radius is about 0.4 of its atom's shortest bond.", "The values with spin–orbit coupling rest on a further run, with no atom moved and the spins started along c. All the others leave it out.", "r²SCAN can give a metal moments that are too large, or that the real one lacks, and can choose the wrong order."], "caution": "Some of these results are doubtful; see the notes after them.", "structure": {"cell": {"a": 7.991}, "sites": [["Sr", "8c", 0.25, 0.25, 0.25], ["Mg", "4a", 0, 0, 0], ["Sb", "4b", 0.5, 0.5, 0.5], ["O", "24e", 0.2545, 0, 0]], "relaxed_in": "r²SCAN", "starting_structure": "a calculated one from the Open Quantum Materials Database"}, "values": {"magnetic_order": "ferromagnetic", "kind_of_order_is_decided_in_this_method": false, "net_moment_μB_per_formula_unit": 1.0, "magnetisation_T": 0.091, "site_moments_μB": {"O": 0.16}, "spin_polarisation_at_fermi_level_percent": -91, "whole_band_gap_of_the_insulating_spin_eV": 4.61, "with_spin_orbit": {"sizes_of_spin_moments_μB": {"O": 0.16}, "net_spin_moment_μB_per_formula_unit": 1.0}, "without_it_on_the_same_k_points": {"sizes_of_spin_moments_μB": {"O": 0.16}, "net_spin_moment_μB_per_formula_unit": 1.0}, "list_of_orders": [{"order": "parallel spins", "energy_meV_per_magnetic_atom": 0}, {"order": "no moments", "energy_meV_per_magnetic_atom": 3.7}]}, "ground_state": {"method": "r²SCAN", "program": "dft", "energy_above_hull_meV_per_atom": 38}, "notes_on_the_results": {"notes": ["By their coarse meshes of k-points, the list's energies can be several meV off.", "The polarisation is averaged over about 0.1 eV, and is negative since it favours the minority spin.", "The magnetic order is undecided, since the lowest states are too close to rank with confidence. One of them has no moments, and the values are for another.", "No state is clearly lower than this one, of those found from 11 collinear starts. The list's distances and energies, per O, are from rougher runs with fewer k-points, on the structure relaxed from parallel spins. With the full k-points, and relaxed only where that promised a gain, the best other state lies 4.0 meV per O higher. One rougher run, whose opposed spins are slight within the atomic spheres, ended 3.0 meV per O above parallel spins, and isn't counted among the other states.", "It is a half-metal, with its gap in the majority spin. The polarisation's average reaches an edge of that gap, so the polarisation isn't a half-metal's 100% in the other spin, and the crystal may only be near one. The crystal's carriers and moments are those of holes in its anions' p bands. A functional without exact exchange spreads such holes too far, and so can a hybrid on the same symmetric structure. A real crystal would probably trap them, on single anions or in bonds between two, and not be a magnetic metal."]}}